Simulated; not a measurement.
{"formula": "GeSe2", "space_group": "I-42d", "property": "a dopant's or impurity's charge states, levels and formation energy", "of": {"defect": "C on Ge's site"}, "series": ["Guests on Ge's site in GeSe2 (I-42d)", "C on Ge's site in different crystals"], "results": {"r²SCAN+rVV10": {"method": {"name": "r²SCAN+rVV10 supercell at one k-point, searched from several starting structures in PBEsol, corrected for its size, and set against HSE06's band edges, with the energies of the states that are stable or nearly so from a larger supercell of 96 atoms", "program": "VASP 6.6.1 for the supercells and the alignment of the band edges, and our DFT code for the host's permittivities, gap in HSE06 and competing phases, with our own scripts for the search, the relaxations and the size correction", "known_error": "As it's run here, against 16 measured levels of s and p elements on a site (12 in Si or Ge), this method was 0.09 eV off on average, or 7% of the gap (34% at worst), where guessing mid-gap is 31% off. That passed our mark. It gave no value for 2 more. The tests of the method as it's run here weren't blind: the calculation, and our rules for which values count, were refined after results on those cases had been seen, though nothing was fitted to them. Formation energies were checked only for 8 interstitial 3d metals in Si, and were 0.43 eV (16%) from measured ones on average, and mostly too low.", "formation_energies": "They are VASP's, all raised by 0.03 eV, which is our DFT code's difference from it on single points at a charge of 0, each with its own elements. That is because VASP's PAW files here are lighter."}, "values": {"host_band_gap_in_HSE06_eV": 2.38, "stable_charges": [0, -2], "further_charges_may_be_stable": true, "transition_levels": [{"charges": "0/-2", "above_valence_band_eV": 2.03, "below_conduction_band_eV": 0.35}], "formation_energy_with_fermi_level_at_valence_band_top_eV": {"+2": 3.16, "0": 2.47, "-1": 4.75, "-2": 6.52}, "formation_energy_with_fermi_level_in_mid_gap_eV": 2.47, "growth_for_these_energies": {"favours_the_defect": "most", "chemical_potentials_from_elements_at_0_K_eV": {"C": 0.0, "Ge": -0.9}, "in_equilibrium_with": ["elemental C", "elemental Se"]}, "capture_of_a_carrier": {"charge_before": -2, "captures": "hole", "zero_phonon_line_eV": 1.78, "relaxation_energy_eV": 0.49, "mean_phonon_energy_meV": 16, "huang_rhys_factor": null, "classical_barrier_to_nonradiative_capture_eV": 0.83, "emission_peak_if_radiative_eV": 1.28, "emission_width_at_300_K_eV": 0.38}}, "bader_charges": {"method": "Bader's partition of r²SCAN+rVV10's density in our DFT code, on VASP's structures and spins, in units of e. They are usually much smaller than formal charges.", "by_the_cell's_charge": {"0": {"guest": -0.55, "atom_that_it_replaces": 1.01, "nearest_neighbours": [{"element": "Se", "count": 4, "mean_charge": -0.08, "in_the_perfect_crystal": -0.5}]}, "−2": {"guest": -0.55, "atom_that_it_replaces": 1.01, "nearest_neighbours": [{"element": "Se", "count": 4, "mean_charge": -0.12, "in_the_perfect_crystal": -0.5}]}}}, "second_code": {"method": "Our DFT code repeated the stable states in r²SCAN+rVV10 as single points on VASP's structures and spins, with its own PAW files and its own energies of the elements. It then searched each for a lower electronic state, with the spin free and the atoms held. The structures, the band edges, any change in a larger supercell and any hydrogen-like estimate are taken from the first calculation, so those aren't checked.", "levels_above_valence_band": {"(0/−2)": {"VASP_eV": 2.03, "dft_eV": 2.02, "difference_as_percent_of_the_gap": -0.2}}, "formation_energy_from_the_elements_in_mid_gap": {"VASP_eV": 3.35, "dft_eV": 3.37, "difference_as_percent": 0.7}, "search_by_charge": {"0": "It found no state more than 0.05 eV lower.", "−2": "It found no state more than 0.05 eV lower."}}}, "HSE06": {"method": {"name": "HSE06 supercell at one k-point, with the atoms relaxed from where r²SCAN+rVV10 left them after a search in PBEsol, and corrected for its size, with r²SCAN+rVV10's changes of energy in a larger supercell of 96 atoms", "program": "Our DFT code, after the semilocal runs in VASP 6.6.1, with our own scripts for the search, the relaxations and the size correction", "known_error": "As it's run here, against 18 measured levels of s and p elements on a site (13 in Si or Ge), this method was 0.08 eV off on average, or 9% of the gap (36% at worst), and mostly too high, where guessing mid-gap is 32% off. That passed our mark. The tests of the method as it's run here weren't blind: the calculation, and our rules for which values count, were refined after results on those cases had been seen, though nothing was fitted to them."}, "values": {"host_band_gap_eV": 2.45, "stable_charges": [0, -2], "further_charges_may_be_stable": true, "transition_levels": [{"charges": "0/-2", "above_valence_band_eV": 2.14, "below_conduction_band_eV": 0.3}]}}, "DD-RSH-CAM": {"method": {"name": "DD-RSH-CAM supercell at one k-point, with the atoms relaxed from where r²SCAN+rVV10 left them after a search in PBEsol, and corrected for its size, with r²SCAN+rVV10's changes of energy in a larger supercell of 96 atoms", "program": "Our DFT code, after the semilocal runs in VASP 6.6.1, with our own scripts for the search, the relaxations and the size correction", "known_error": "As it's run here, against 16 measured levels of s and p elements on a site (13 in Si or Ge), this method was 0.10 eV off on average, or 10% of the gap (42% at worst), and mostly too high, where guessing mid-gap is 31% off. That passed our mark. It gave no value for 2 more. The tests of the method as it's run here weren't blind: the calculation, and our rules for which values count, were refined after results on those cases had been seen, though nothing was fitted to them."}, "values": {"host_band_gap_eV": 2.85, "stable_charges": [0, -2], "further_charges_may_be_stable": true, "transition_levels": [{"charges": "0/-2", "above_valence_band_eV": 2.4, "below_conduction_band_eV": 0.45}]}}}, "agreement": "The functionals r²SCAN+rVV10, HSE06 and DD-RSH-CAM agree that this defect can turn negative (an acceptor level), and that it is stable at a charge of 0 and −2. A level counts here however deep it is, and needn't dope the crystal. Further charges may be stable in each. The one level that can be compared is (0/−2): r²SCAN+rVV10, HSE06 and DD-RSH-CAM put it 85%, 87% and 84% of the way up their gaps, and differ by 3% of the gap. These results aren't independent: the hybrids start from r²SCAN+rVV10's structures and spins, or from each other's, and try no other charge, and r²SCAN+rVV10 takes HSE06's band edges.", "formation_energy_from_the_elements_in_mid_gap": {"about": "The guest comes from its element at 0 K, and any atom that it replaces returns to its own, so no compound limits their chemical potentials. The Fermi level is in the middle of HSE06's gap, and each method has its own lowest charge there. The elements have r²SCAN's structures and magnetic orders in each method, but for weak moments and moves worth under 0.05 eV, and any change that r²SCAN found in a larger supercell is added in each. Unless it's noted otherwise, the r²SCAN and rev-vdW-DF2 values are VASP's, shifted by our DFT code's difference from it on single points in r²SCAN. The HSE06 value comes from the same code and supercells as its levels, with no dispersion forces. The rev-vdW-DF2 value comes from single points in VASP on r²SCAN's structures and spins, at each charge within 0.5 eV of the lowest in r²SCAN. HSE06's and rev-vdW-DF2's formation energies haven't been checked against measurements.", "r²SCAN+rVV10": {"program": "VASP, shifted towards our DFT code", "charge": 0, "energy_eV": 3.37}, "HSE06": {"program": "our DFT code", "charge": 0, "energy_eV": 3.31, "by_charge_with_fermi_level_at_valence_band_top_eV": {"0": 3.31, "−2": 7.59}}, "rev-vdW-DF2": {"program": "VASP, shifted towards our DFT code", "charge": 0, "energy_eV": 3.05}, "agreement": {"on_the_sign": "they agree", "spread_eV": 0.32, "spread_as_percent_of_the_mean_size": 10}}, "explaining_quantities": {"about": "These are for the first supercell, and the charges that came out stable, except those whose energy is only an estimate. Each functional relaxes from the last one's structure, and stops once it's predicted to gain under 8 meV more (16 in r²SCAN, after its first step), so distances may be a few hundredths of an Å off its own minimum, or still the last one's. One k-point can split bonds that should be equal, by as much as 6% for a soft centre in a narrow gap, and so a splitting of that size doesn't show a real distortion. A guest's move off its site may be false too. Orbitals are Kohn–Sham ones at the supercell's one k-point, which misses the band edges, and count from that functional's own valence-band top with no correction for the cell's charge, so they aren't transition levels. The nearest atoms needn't all be bonded.", "host_band_edges_on_r²SCAN+rVV10's_structure_with_the_mean_potentials_aligned": {"r²SCAN+rVV10": {"valence_band_top_eV": 0.0, "conduction_band_bottom_eV": 1.8}, "HSE06": {"valence_band_top_eV": -0.28, "conduction_band_bottom_eV": 2.09}}, "host_static_permittivity_in_r²SCAN_principal_values": [9.4, 9.4, 10.5], "r²SCAN+rVV10": {"moments_and_shares": "within VASP's atomic spheres", "nearest_atoms_of_the_replaced_atom_Å": {"Se": [2.37, 2.37, 2.37, 2.37]}, "by_charge": {"0": {"nearest_atoms_Å": {"Se": [1.98, 1.98, 1.98, 1.99]}, "guest_off_its_site_Å": 0.03, "largest_move_of_a_host_atom_Å": 0.42, "the_cell's_moment_μB": 0, "highest_filled_orbital": {"eV": -0.14, "percent_on_the_guest": 0}, "lowest_empty_orbital": {"eV": 2.05, "percent_on_the_guest": 1}}, "-2": {"nearest_atoms_Å": {"Se": [1.99, 1.99, 2.0, 2.0]}, "guest_off_its_site_Å": 0.02, "largest_move_of_a_host_atom_Å": 0.64, "the_cell's_moment_μB": 0, "highest_filled_orbital": {"eV": 0.68, "percent_on_the_guest": 0}, "lowest_empty_orbital": {"eV": 1.82, "percent_on_the_guest": 1}}}}, "HSE06": {"moments_and_shares": "Hirshfeld's and Voronoi's, in our DFT code", "nearest_atoms_of_the_replaced_atom_Å": {"Se": [2.36, 2.36, 2.36, 2.36]}, "by_charge": {"0": {"nearest_atoms_Å": {"Se": [1.97, 1.98, 1.98, 1.98]}, "guest_off_its_site_Å": 0.03, "largest_move_of_a_host_atom_Å": 0.41, "the_cell's_moment_μB": 0, "highest_filled_orbital": {"eV": -0.17, "percent_on_the_guest": 1}, "lowest_empty_orbital": {"eV": 2.7, "percent_on_the_guest": 1}}, "-2": {"nearest_atoms_Å": {"Se": [1.98, 1.98, 1.98, 1.98]}, "guest_off_its_site_Å": 0.04, "largest_move_of_a_host_atom_Å": 0.72, "the_cell's_moment_μB": 0, "highest_filled_orbital": {"eV": 0.85, "percent_on_the_guest": 0}, "lowest_empty_orbital": {"eV": 2.46, "percent_on_the_guest": 1}}}}, "DD-RSH-CAM": {"moments_and_shares": "Hirshfeld's and Voronoi's, in our DFT code", "nearest_atoms_of_the_replaced_atom_Å": {"Se": [2.36, 2.36, 2.36, 2.36]}, "by_charge": {"0": {"nearest_atoms_Å": {"Se": [1.97, 1.97, 1.97, 1.97]}, "guest_off_its_site_Å": 0.03, "largest_move_of_a_host_atom_Å": 0.42, "the_cell's_moment_μB": 0, "highest_filled_orbital": {"eV": -0.17, "percent_on_the_guest": 1}, "lowest_empty_orbital": {"eV": 3.11, "percent_on_the_guest": 2}}, "-2": {"nearest_atoms_Å": {"Se": [1.97, 1.97, 1.98, 1.98]}, "guest_off_its_site_Å": 0.03, "largest_move_of_a_host_atom_Å": 0.72, "the_cell's_moment_μB": 0, "highest_filled_orbital": {"eV": 0.96, "percent_on_the_guest": 0}, "lowest_empty_orbital": {"eV": 2.88, "percent_on_the_guest": 2}}}}}, "structure": {"host": {"relaxed_in": "r²SCAN+rVV10", "relaxed_by": "our DFT code", "cell": {"a": 5.793, "c": 9.642}, "sites": [["Ge", "4a", 0, 0, 0], ["Se", "8d", 0.2477, 0.25, 0.125]], "starting_structure": "a calculated one from the Materials Project"}, "defect_in_r²SCAN+rVV10": {"supercell_vectors_Å": [[-11.586, 0.0, 0.0], [0.0, -11.586, 0.0], [-5.793, -5.793, 9.642]], "the_16_nearest_atoms_from_the_guest_by_charge_Å": {"0": [["Se", -1.2, -1.22, 1.0], ["Se", 1.2, 1.21, 1.02], ["Se", 1.21, -1.19, -1.03], ["Se", -1.21, 1.22, -1.0], ["Ge", 0.1, -2.75, 2.35], ["Ge", 2.78, 0.12, -2.34], ["Ge", -2.77, -0.05, -2.34], ["Ge", -0.08, 2.77, 2.35], ["Se", -1.43, -1.49, -3.67], ["Se", 1.54, -1.39, 3.66], ["Se", 1.44, 1.54, -3.68], ["Se", -1.51, 1.45, 3.7], ["Se", -1.43, -4.33, -1.13], ["Se", -4.34, 1.48, 1.14], ["Se", 4.36, -1.43, 1.15], ["Se", 1.47, 4.37, -1.12]], "-2": [["Se", 1.19, 1.2, 1.05], ["Se", -1.25, 1.21, -0.97], ["Se", 1.15, -1.21, -1.09], ["Se", -1.24, -1.2, 1.02], ["Ge", -2.84, -0.11, -2.25], ["Ge", 2.72, 0.1, -2.41], ["Ge", 0.02, -2.78, 2.35], ["Ge", -0.07, 2.77, 2.5], ["Se", -1.44, -1.55, -3.52], ["Se", -1.69, 1.29, 3.6], ["Se", 1.48, -1.5, 3.69], ["Se", 1.43, 1.59, -3.77], ["Se", 1.34, -4.33, 1.13], ["Se", 4.31, 1.38, -1.2], ["Se", 1.44, 4.35, -1.08], ["Se", -1.52, 4.31, 1.29]]}}}, "notes": {"on all the methods": ["Charges from +2 to −2 were calculated, in a supercell of 48 atoms whose images lie 11.6 Å apart. There, at one mean-value k-point, away from Γ, VASP relaxed 48 defect structures with PBEsol, and then, with r²SCAN+rVV10, the best at each charge that the defect held. A relaxation stops, often at its first step in the second functional, once it is predicted to gain under 4 meV more in the first or 8 meV in the second (16 after its first step), and that gain is counted. One that runs out of steps may have up to 50 meV left. The size correction (after Kumagai and Oba) uses a static permittivity of 9.4 to 10.5 by axis. Of the structures in PBEsol, 28 began from random distortions, at charges of 0, −1 and −2, and one of these came to no usable end. Where PBEsol left other forms near the best there, the lowest few were relaxed in r²SCAN+rVV10 too. Last, one in PBEsol began from the best structure of a nearby charge. That stage, with its finds carried to nearby charges, lowered the first supercell's own state by 0.28 eV at −2.", "An electron that might trap itself beside it wasn't sought.", "Only the nearest neighbours are listed, so longer bonds may be left out.", "Every value leaves out spin–orbit coupling, which in r²SCAN+rVV10 narrows the host's gap by 0.06 eV (4%).", "The host was relaxed with its symmetry kept. On a coarser k-mesh that both codes took, VASP's gap with the supercell's PAW files differs from our DFT code's in HSE06 by +0.000 eV (+0.0%), and in DD-RSH-CAM by −0.019 eV (−0.7%).", "DD-RSH-CAM's share of exact exchange comes from the electronic permittivity in r²SCAN, and wasn't made self-consistent. Fitted to the screening in the random-phase approximation on r²SCAN's bands, its inverse range is 1.19 Å⁻¹.", "The search can still miss a lower structure. In 91 settled defects of a random sample, twelve further random starting structures at each charge that they held lowered the least energy at some Fermi level by over 0.1 eV in 11, in r²SCAN's first supercell. The median of those falls was 0.4 eV (17% of the gap), and the largest 1.9 eV. Counting unstable charges too, 27 of 424 states fell by over 0.1 eV. This record's values include no such further random structures.", "At a charge of −2, the stage with random starts replaced the search's earlier state, for a gain of under 0.5 eV. That earlier state didn't go on to any larger supercell or hybrid, where it could be the lower. ", "To scale any error here, 0.1 eV is 4.2% of this crystal's gap in HSE06. The tests and other runs of ours that the methods' notes cite mostly used earlier builds of the programs."], "on r²SCAN+rVV10": ["Aligned by the mean electrostatic potential, HSE06's valence-band top lies 0.28 eV below r²SCAN+rVV10's, and its conduction-band bottom 0.29 eV above r²SCAN+rVV10's, whose gap is 1.80 eV with the supercell's settings. Unless it is said below, a deep level stays put while those edges move, so its depth changes by that edge's shift.", "With r²SCAN+rVV10, VASP also relaxed the states that are stable or nearly so in a larger supercell, of 96 atoms whose images lie 15.1 Å apart, and corrected them likewise. That changed their energies by −0.05 eV at 0, −0.01 eV at −1 and +0.02 eV at −2. The results include those changes, while the structures and the relaxation that follows a capture are the first cell's. Any other charge takes the change of the nearest one that was repeated. Counting from the valence-band top, the first cell alone gave (0/−2) at 1.99 eV.", "The level (0/−2) takes more than one electron at once (negative U), and there the charge −1 lies 0.25 eV higher. No positive state was found to be stable in the gap (though the crossing (+2/0) lies only 0.35 eV inside the valence band).", "At a charge of 0, it has 4 Se at 1.98 Å, where Ge had 4 Se at 2.37 Å. At a charge of −2, it has 4 Se at 1.99 Å, where Ge had 4 Se at 2.37 Å.", "At a charge of +2 it or the atoms near it can rearrange, but the best such structure that was found misses being stable by 0.69 eV where it comes nearest: it has 4 Se at 1.92 to 2.06 Å, where Ge had 4 Se at 2.37 Å, and lies 0.5 Å off the site, and 2 Se atoms have moved 0.8 to 0.9 Å towards the defect's site, and two Se have formed a bond of 2.40 Å.", "At a charge of −2 the defect can capture a hole from the valence-band top, which frees 1.78 eV. The atoms then move, by 12.6 amu^½ Å in mass-weighted distance, and give 0.49 eV to phonons, so the emission peaks at 1.28 eV. By the forces that set off that motion, the phonons' mean energy is 16 meV. That makes the band 0.21 eV wide at half its height in the cold, and 0.38 eV at 300 K. The two states' parabolas cross 0.83 eV up, which is the classical barrier to capture without light. Any error in HSE06's gap passes into these energies. This capture is at the level (−1/−2), 1.78 eV above the valence-band top and 0.60 eV below the conduction-band bottom. That isn't among the levels above, since the state at a charge of −1 misses being stable by 0.25 eV where it comes nearest. In that state, with one unpaired electron and 64% of the atoms' spin on two Se and one Ge, it has 4 Se at 1.95 to 2.00 Å, where Ge had 4 Se at 2.37 Å. Stiff modes rule the phonons' mean energy, and far softer ones the atoms' motion, so that Huang–Rhys factor can't be trusted. In our tests of an earlier version of this method in GaN, emission peaks were 0.15 to 0.9 eV too low, or 4 to 26% of its gap.", "The search stops at a charge of −2, though the defect may have room for more electrons. So a level may be missing, and the formation energy too high where the Fermi level is high.", "By this method, the last two electrons at a charge of −2 leave the spin as it was, and this C's bonds about as long. So they may be a pair that the perfect crystal would trap too, which wasn't calculated, and that charge may not be the defect's own.", "The chemical potentials rest on energies at 0 K in r²SCAN+rVV10, by our DFT code, of the elements, the host and any competing phases, each relaxed within its symmetry and searched for lower magnetic states in small cells. Those phases were picked from lists of known and predicted crystals by earlier calculations and learned potentials' estimates, so one may have been missed. Unmeasured cells that seem to be only the host with a little of the guest weren't counted."], "on HSE06": ["Our DFT code then relaxed the perfect cell and four of the defect's structures in HSE06, on the same lattice but without dispersion forces. The perfect cell's atoms moved by up to 0.03 Å, which gained 0.05 eV, and the defect's structures were given the same moves beforehand. The valence-band top and the gap of 2.44 eV are HSE06's by our DFT code for the crystal's own cell, whose atoms were relaxed likewise, but on a k-mesh and with its symmetry kept. That widened the gap by 0.07 eV.", "At each structure's end our DFT code searched for a lower electronic state, with the net spin free. The atoms were held in that search, so it can miss a state that is lower only once they have moved. For the states that count it found none more than 0.03 eV lower.", "With r²SCAN+rVV10, VASP also relaxed the states that are stable or nearly so in a larger supercell, of 96 atoms whose images lie 15.1 Å apart, and corrected them likewise. That changed their energies by −0.05 eV at 0, −0.01 eV at −1 and +0.02 eV at −2. HSE06 wasn't run in that cell, and its energies at those charges are given the same changes. Any other charge takes the change of the nearest one that was repeated.", "As the Fermi level rises through the gap, the defect's charge goes from 0 to −2. (0/−2) lies 2.14 eV above the valence-band top and 0.30 eV below the conduction-band bottom. It takes more than one electron at once (negative U), and there the charge −1 lies 0.33 eV higher. No positive state was found to be stable in the gap (though the crossing (+2/0) lies only 0.32 eV inside the valence band).", "Counting from the valence-band top, the study from r²SCAN+rVV10's energies, in HSE06's gap of 2.38 eV on r²SCAN's structure, has (0/−2) at 2.03 eV.", "At a charge of 0, it has 4 Se at 1.98 Å, where Ge had 4 Se at 2.35 Å. At a charge of −2, it has 4 Se at 1.98 Å, where Ge had 4 Se at 2.35 Å, and 2 Se atoms have moved 0.6 to 0.7 Å off their sites.", "At a charge of +2 it can rearrange, but the best such structure that was found misses being stable by 0.64 eV where it comes nearest: it has 4 Se at 1.92 to 2.04 Å, where Ge had 4 Se at 2.35 Å, and lies 0.5 Å off the site, and 2 Se atoms have moved 0.8 to 0.9 Å towards the defect's site, and two Se have formed a bond of 2.36 Å.", "The defect's own relaxation in HSE06 gained 0.04 eV at +2, 0.02 eV at 0, 0.03 eV at −1 and 0.08 eV at −2.", "The following capture's numbers are only for information, and aren't settled, since one of its two states isn't counted as stable. At a charge of −2 the defect can capture a hole from the valence-band top, which frees 1.81 eV. The atoms then move, by 14.9 amu^½ Å in mass-weighted distance, and give 0.51 eV to phonons, so the emission peaks at 1.30 eV. By the forces that set off that motion, the phonons' mean energy is 17 meV, and so the Huang–Rhys factor is 30. That makes the band 0.22 eV wide at half its height in the cold, and 0.39 eV at 300 K. The two states' parabolas cross 0.84 eV up, which is the classical barrier to capture without light. Any error in HSE06's gap passes into these energies. This capture is at the level (−1/−2), 1.81 eV above the valence-band top and 0.64 eV below the conduction-band bottom. That isn't among the levels above, since the state at a charge of −1 misses being stable by 0.33 eV where it comes nearest. In that state, with one unpaired electron and 61% of the atoms' spin on two Se and one Ge, it has 4 Se at 1.94 to 1.99 Å, where Ge had 4 Se at 2.35 Å.", "The search stops at a charge of −2, though the defect may have room for more electrons. So a level may be missing where the Fermi level is high.", "In the study in r²SCAN, the last two electrons at a charge of −2 leave the spin as it was, and this C's bonds about as long. So they may be a pair that the perfect crystal would trap too, which wasn't calculated, and that charge may not be the defect's own. HSE06 often makes so wide a gap too narrow, by a few tenths of an eV or, in the widest, by over 2 eV, so levels may lie further from one edge or both than is given, and one just inside the true gap may be missed."], "on DD-RSH-CAM": ["Our DFT code then relaxed the perfect cell and four of the defect's structures in DD-RSH-CAM, on the same lattice but without dispersion forces. The perfect cell's atoms moved by up to 0.02 Å, which gained 0.07 eV, and the defect's structures were given the same moves beforehand. The valence-band top and the gap of 2.85 eV are DD-RSH-CAM's by our DFT code for the crystal's own cell, whose atoms were relaxed likewise, but on a k-mesh and with its symmetry kept. That widened the gap by 0.09 eV. DD-RSH-CAM's share of exact exchange falls from 100% at short range to 14% at long range, which is the inverse of the crystal's electronic permittivity, and is half way between at 0.4 Å.", "At each structure's end our DFT code searched for a lower electronic state, with the net spin free. The atoms were held in that search, so it can miss a state that is lower only once they have moved. For the states that count it found none more than 0.03 eV lower.", "With r²SCAN+rVV10, VASP also relaxed the states that are stable or nearly so in a larger supercell, of 96 atoms whose images lie 15.1 Å apart, and corrected them likewise. That changed their energies by −0.05 eV at 0, −0.01 eV at −1 and +0.02 eV at −2. DD-RSH-CAM wasn't run in that cell, and its energies at those charges are given the same changes. Any other charge takes the change of the nearest one that was repeated.", "As the Fermi level rises through the gap, the defect's charge goes from 0 to −2. (0/−2) lies 2.40 eV above the valence-band top and 0.45 eV below the conduction-band bottom. It takes more than one electron at once (negative U), and there the charge −1 lies 0.34 eV higher. No positive state was found to be stable in the gap (though the crossing (+2/0) lies only 0.14 eV inside the valence band).", "Counting from the valence-band top, the study from r²SCAN+rVV10's energies, in HSE06's gap of 2.4 eV, has (0/−2) at 2.03 eV. That puts (0/−2) 0.35 eV below HSE06's conduction-band bottom.", "At a charge of 0, it has 4 Se at 1.97 Å, where Ge had 4 Se at 2.36 Å. At a charge of −2, it has 4 Se at 1.98 Å, where Ge had 4 Se at 2.36 Å, and 2 Se atoms have moved 0.6 to 0.7 Å off their sites.", "At a charge of +2 it can rearrange, but the best such structure that was found misses being stable by 0.28 eV where it comes nearest: it has 4 Se at 1.91 to 2.04 Å, where Ge had 4 Se at 2.36 Å, and lies 0.5 Å off the site, and 2 Se atoms have moved 0.8 to 0.9 Å towards the defect's site, and two Se have formed a bond of 2.35 Å.", "The defect's own relaxation in DD-RSH-CAM gained 0.03 eV at +2, 0.01 eV at 0, 0.03 eV at −1 and 0.08 eV at −2.", "The following capture's numbers are only for information, and aren't settled, since one of its two states isn't counted as stable. At a charge of −2 the defect can capture a hole from the valence-band top, which frees 2.06 eV. The atoms then move, by 14.9 amu^½ Å in mass-weighted distance, and give 0.50 eV to phonons, so the emission peaks at 1.56 eV. By the forces that set off that motion, the phonons' mean energy is 17 meV, and so the Huang–Rhys factor is 29. That makes the band 0.22 eV wide at half its height in the cold, and 0.38 eV at 300 K. The two states' parabolas cross 1.2 eV up, which is the classical barrier to capture without light. Any error in DD-RSH-CAM's gap passes into these energies. This capture is at the level (−1/−2), 2.06 eV above the valence-band top and 0.79 eV below the conduction-band bottom. That isn't among the levels above, since the state at a charge of −1 misses being stable by 0.34 eV where it comes nearest. In that state, with one unpaired electron and 62% of the atoms' spin on two Se and one Ge, it has 4 Se at 1.94 to 1.99 Å, where Ge had 4 Se at 2.36 Å.", "The search stops at a charge of −2, though the defect may have room for more electrons. So a level may be missing where the Fermi level is high.", "In the study in r²SCAN, the last two electrons at a charge of −2 leave the spin as it was, and this C's bonds about as long. So they may be a pair that the perfect crystal would trap too, which wasn't calculated, and that charge may not be the defect's own."]}, "run_times": ["HSE06 single point, with a search for lower states, in our DFT code, 2 runs (48 atoms): 320 to 493 s each on 8 vCPUs (AMD EPYC).", "HSE06 relaxation, with a search for lower states, in our DFT code, 7 runs (48 atoms): 299 to 4,937 s each on 8 vCPUs (AMD EPYC, Intel Xeon).", "HSE06 band edges of the host in our DFT code, 2 runs (6 atoms): 18 to 33 s each on 16 vCPUs (AMD EPYC, Intel Xeon).", "HSE06 relaxation of the host's own cell in our DFT code (6 atoms): 11 s on 8 vCPUs (AMD EPYC).", "DD-RSH-CAM single point, with a search for lower states, in our DFT code, 2 runs (48 atoms): 373 to 1,596 s each on 8 vCPUs (AMD EPYC, Intel Xeon).", "DD-RSH-CAM relaxation, with a search for lower states, in our DFT code, 7 runs (48 atoms): 666 to 2,298 s each on 8 vCPUs (AMD EPYC, Intel Xeon).", "DD-RSH-CAM band edges of the host in our DFT code, 2 runs (6 atoms): 20 to 39 s each on 16 vCPUs (AMD EPYC, Intel Xeon).", "DD-RSH-CAM relaxation of the host's own cell in our DFT code (6 atoms): 17 s on 8 vCPUs (AMD EPYC).", "HSE06 single point of a reference in our DFT code, 2 runs (2 to 4 atoms): 16 to 22 s each on 8 vCPUs (AMD EPYC).", "r²SCAN+rVV10 single point, with a search for lower states, in our DFT code, 3 runs (48 atoms): 48 to 61 s each on 8 vCPUs (AMD EPYC, Intel Xeon).", "r²SCAN+rVV10 single point of a reference in our DFT code, 2 runs (2 to 4 atoms): 3 to 10 s each on 8 vCPUs (AMD EPYC, Intel Xeon)."]}